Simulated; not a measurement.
{"formula": "BaSrAg2Se2F2", "space_group": "P4mm", "property": "band gap", "method": {"name": "HSE06, without phonons or spin–orbit coupling, but for the values that name the coupling", "program": "dft", "known_error": "In our tests on 80 compounds of Cu or Ag, HSE06 missed the measured gap by 0.35 eV on average, and was usually too narrow."}, "values": {"band_gap_eV": 2.13, "gap_type": "direct", "valence_top_at": "Γ", "conduction_bottom_at": "Γ", "least_direct_gap_eV": 2.13, "band_gap_with_spin_orbit_eV": 2.04}, "structure": {"cell": {"a": 4.256, "c": 9.424}, "sites": [["Ag", "2c", 0.5, 0, 0], ["Ba", "1a", 0, 0, 0.3513], ["Sr", "1b", 0.5, 0.5, 0.6582], ["Se", "1a", 0, 0, 0.8124], ["Se", "1b", 0.5, 0.5, 0.1905], ["F", "2c", 0.5, 0, 0.5182]], "relaxed_in": "r²SCAN", "starting_structure": "a calculated one from the Open Quantum Materials Database"}, "ground_state": {"method": "r²SCAN", "program": "dft", "energy_above_hull_meV_per_atom": 7, "band_gap_eV": 1.62, "magnetic_order": "none"}, "notes_on_the_results": {"notes": ["The gap with spin–orbit coupling is HSE06's, less the 0.09 eV that the coupling takes from the gap in r²SCAN on this structure."]}, "run_times": {"this_property": ["HSE06 single point (8 atoms, 64 k-points): 14 s on 16 vCPUs (AMD EPYC).", "r²SCAN+SOC single point with band energies (8 atoms, 64 k-points, with a search for the band edges over many further k-points): 34 s on 16 vCPUs (AMD EPYC).", "Together these used 13 vCPU-minutes.", "Of these, the runs added for a study of the band edges with spin–orbit coupling (methods run: r²SCAN+SOC) used 9.1 vCPU-minutes.", "A calculation may also rest on runs that weren't added for it."]}}